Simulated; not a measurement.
{"step": "CH2NCH* → CHNCH* + H*", "face": "CoAl(110)", "about": "Part of a network of reactions for the thermal atomic layer deposition of CoAl on itself. The slab was cut from the crystal at rev-vdW-DF2's lattice (a = 2.839 Å), and is 6.2 Å thick, with its lowest 50% of atoms held and Al and Co outermost. It's the face that NiAl and RhAl have lowest in rev-vdW-DF2, and its surface energy is 5% above that of CoAl's own lowest, (210), at the middle of the film's range of chemical potentials. In rev-vdW-DF2's tests of this slab with Cl, CO and an adatom, a finer k-mesh than the energies' moved an energy of adsorption by up to 0.02 eV (0.8%), a wider cell (where the site was the same) by 0.006 eV (0.3%), and more held layers by 0.04 eV (1.9%), where the percentages are of those energies' mean size. The clean slab has no moment in rev-vdW-DF2, but r²SCAN+rVV10 has a magnetic state that is 41 meV an atom lower, which isn't used.", "method": "Plane-wave PAW DFT in our DFT code. rev-vdW-DF2 made the structures and vibrations, from starts that learned potentials proposed, and r²SCAN+rVV10, optB88-vdW and RPBE are single points on those structures. optB88-vdW is close kin to rev-vdW-DF2, so their agreement shows little, and RPBE has no dispersion, so it binds large fragments too weakly. A star marks what is adsorbed. Each fragment is alone in its cell on a clean face, where a film that grows is crowded and rough. Energies are electronic, with no zero-point energy unless they say so. The slab is Al32Co32, with its lowest 32 atoms held, in a cell of 0.91 nm² by 22.5 Å, with a dipole correction. Its k-mesh is 2×2 shifted for structures and 3×3 shifted for energies, which are extrapolated from a Gaussian smearing of 0.2 eV. Each energy had a search for lower electronic states. rev-vdW-DF2's also tested for a magnet, and the other methods have spin only where it found one. Wavenumbers are with the slab held still, so by the reduced mass the stretch of a bond to one of its atoms is too low, by up to about half where that atom is much the lighter. Reactants and products are each at their lowest found, and apart, from runs that aren't among those timed here. Atoms count as bonded within 1.22 times the sum of their covalent radii plus 0.1 Å, and hollows of different stacking aren't told apart.", "search": "The learned potential PET-MAD began 18 scans and 40 guesses with the bonds half made, and refined the lowest, which it also tried at 24 other places. Another learned potential climbed from 32 copies of the lowest tops. DFT tried 3 of the lowest paths, and a lower one may exist. Moves between sites and conformers are taken to be faster than the step. One calculator jumped between all these structures, which is the likely cause of any warning on its trajectory's energy.", "known_errors": ["Against 15 barriers of small molecules on Ru, Rh, Ir and NiAl, derived from measurements (three are those of functionals that match molecular beams, one of them RPBE), the mean absolute error was 0.41 eV (46% of the mean size) in rev-vdW-DF2, 0.50 (55%) in r²SCAN+rVV10, 0.35 (39%) in optB88-vdW and 0.16 (18%) in RPBE. On average rev-vdW-DF2 put the 7 from the gas 0.56 eV (77%) too low, the 5 splittings on the surface 0.29 eV (31%) too low and the 3 recombinations 0.28 eV (22%) too high. In rev-vdW-DF2, 29 differences between them of over 0.2 eV (0.87 on average) were 58% off, and 86% had the right sign. So rev-vdW-DF2 missed our pass mark (0.2 eV and 25%, with differences under 50% off and 85% right in sign). RPBE met it. Trends between faces are barely tested. No measured case had a halogen, a precursor or a large ligand, or was on Mo or a silicide.", "A random 162 steps were searched again on PET-MAD alone, about three times as hard and from another seed. In rev-vdW-DF2 its top was over 0.1 eV lower (about 14% of a typical barrier) in 24, and that much higher in 11. Only 10 of the lower ones were converged saddles that lead to the products, and those were at most 0.5 eV lower.", "As a test of the program alone, VASP made r²SCAN+rVV10 single points on the same structures for 1099 steps of smaller fragments without spin. Its barriers differed from our DFT code's by a mean 0.004 eV (0.6% of their mean size), and by at most 0.03."], "outcome": "The top is a saddle that was converged on DFT's forces, with a negative curvature along its mode. DFT relaxations from its two sides gave the structures before and after it. Those could stop at 0.05 eV/Å, so either may be a shelf and no true minimum.", "top_above_the_reactants_eV": {"rev-vdW-DF2": 0.9, "r²SCAN+rVV10": 0.91, "optB88-vdW": 0.94, "RPBE": 0.82, "range": "0.12 eV, 13% of their mean size (0.04 eV without RPBE)"}, "reaction_energy_eV": {"rev-vdW-DF2": 0.07, "r²SCAN+rVV10": 0.03, "optB88-vdW": 0.09, "RPBE": 0.23, "range": "0.20 eV, 190% of their mean size (0.06 eV without RPBE)", "signs": "too near zero to tell"}, "rates": {"about": "By transition-state theory, at kT/h over the highest in free energy of the top and the two sides, with no tunnelling, diffusion or count of equivalent paths. Where two fragments meet, a constant is per site, and is to be multiplied by both coverages. The adsorbate's atoms vibrate harmonically on a rigid slab, with imaginary modes and those under 50 cm⁻¹ raised to that, which understates the entropy of what is loosely bound.", "°C": [200, 300, 400], "forward": {"rev-vdW-DF2_zero_point_change_to_the_top_eV": -0.19, "rev-vdW-DF2_prefactor_over_the_top_at_300_°C_per_s": "5.5e+13", "log10_rate_constant_per_s": {"rev-vdW-DF2": [6.0, 7.5, 8.5], "r²SCAN+rVV10": [5.9, 7.4, 8.4], "optB88-vdW": [5.7, 7.2, 8.2], "RPBE": [7.0, 8.2, 9.2], "range": [1.3, 1.0, 1.0], "range_without_RPBE": [0.3, 0.3, 0.3]}}, "backward": {"rev-vdW-DF2_zero_point_change_to_the_top_eV": -0.03, "rev-vdW-DF2_prefactor_over_the_top_at_300_°C_per_s": "7.6e+13", "log10_rate_constant_per_s": {"rev-vdW-DF2": [5.3, 6.9, 8.0], "r²SCAN+rVV10": [4.7, 6.4, 7.6], "optB88-vdW": [5.1, 6.7, 7.9], "RPBE": [7.9, 9.0, 9.8], "range": [3.2, 2.6, 2.2], "range_without_RPBE": [0.6, 0.5, 0.4]}}}, "in_rev-vdW-DF2": {"apart": {"CH2NCH*": "C to 1 Al and 2 Co; N to 1 Al and 1 Co; C to 1 Co", "CHNCH*": "C to 1 Al and 1 Co; N to 1 Al and 1 Co; C to 1 Al and 2 Co", "H*": "H to 2 Co"}, "along_the_path": {"before": {"eV_against_the_top_on_the_structures_mesh": -0.25, "parting_C4–H6_Å": 1.15, "bonded": "C to 1 Al and 1 Co (×2); H to 1 Co"}, "top": {"eV_against_the_top_on_the_structures_mesh": 0.0, "parting_C4–H6_Å": 1.61, "bonded": "C to 2 Al and 1 Co; N to 1 Al; C to 1 Al and 1 Co; H to 1 Co"}, "after": {"eV_against_the_top_on_the_structures_mesh": -0.5, "parting_C4–H6_Å": 2.59, "bonded": "C to 2 Al and 1 Co; N to 1 Al; C to 1 Al and 1 Co; H to 1 Al and 2 Co"}}, "at_the_top": {"bonds_to_the_slab_Å": {"C1–Co(s)": [1.9], "C1–Al(s)": [2.44, 2.52], "N3–Al(s)": [2.46], "C4–Co(s)": [1.95], "C4–Al(s)": [2.2], "H6–Co(s)": [1.52]}, "own_bonds_Å": {"C1–H2": 1.1, "C1–N3": 1.32, "N3–C4": 1.38, "C4–H5": 1.09}, "bader_charge_e": -1.05, "bader_charges_e": {"C1": 0.11, "H2": 0.07, "N3": -1.15, "C4": -0.07, "H5": 0.06, "H6": -0.07}, "work_function_eV": {"clean": 5.0, "with_it": 4.83}, "d_band_centre_of_the_bonded_atoms_when_clean_eV": -0.72, "largest_move_of_a_slab_atom_Å": 0.16, "wavenumbers_cm-1": "786i 45 213 222 312 364 421 480 600 708 826 1013 1132 1217 1355 1835 2945 3011", "structure_Å": "C1 0.00 0.00 1.60; H2 -0.40 0.70 2.35; N3 0.64 -1.02 2.14; C4 1.44 -1.95 1.52; H5 1.63 -2.80 2.18; H6 2.95 -1.43 1.35; Al(s) 1.74 0.66 -0.10; Al(s) 0.00 -1.72 -0.13; Co(s) -0.70 0.58 -0.07; Co(s) 2.53 -1.71 -0.08"}}, "run_times": ["a search for a fragment's poses with the learned potential PET-MAD (70 atoms): 303 s on 16 vCPUs (AMD EPYC).", "a search for a step's saddles with the learned potential PET-MAD (70 atoms): 638 s on 16 vCPUs (AMD EPYC).", "rev-vdW-DF2 search for a saddle and its ends in our DFT code, with the learned potential PET-MAD choosing the steps, 2 runs (70 atoms): 550 to 879 s each on 16 vCPUs (Intel Xeon).", "rev-vdW-DF2 relaxation of a slab in our DFT code (64 atoms): 17 s on 16 vCPUs (AMD EPYC).", "rev-vdW-DF2 single point on a slab in our DFT code, with a search for lower electronic states, 3 runs (64 to 70 atoms): 11 to 530 s each on 16 vCPUs (AMD EPYC, Intel Xeon).", "r²SCAN+rVV10 single point on a slab in our DFT code, with a search for lower electronic states, 2 runs (64 to 70 atoms): 62 to 239 s each on 16 vCPUs (AMD EPYC, Intel Xeon).", "optB88-vdW single point on a slab in our DFT code, with a search for lower electronic states, 2 runs (64 to 70 atoms): 23 to 63 s each on 16 vCPUs (AMD EPYC, Intel Xeon).", "RPBE single point on a slab in our DFT code, with a search for lower electronic states, 2 runs (64 to 70 atoms): 15 to 78 s each on 16 vCPUs (AMD EPYC, Intel Xeon).", "searches for saddles and their ends with a learned potential, and not DFT (70 atoms): 16 s on one shared H100.", "rev-vdW-DF2 force constants of an adsorbate by finite differences in our DFT code (70 atoms): 375 s on 16 vCPUs (Intel Xeon)."]}